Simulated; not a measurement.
{"series": "Responses to fields and strains: Fluorite oxides with 2 Sc on cation sites and 1 anion vacancy, in a cell of 32 formula units, as a (111) film at +3% strain", "what_changes": "the host", "about": "These values are gathered from the members' own records, and the series may have further members that aren't given here. A pair of members is compared in the methods that have both. The methods disagree on it if two put it in opposite orders, each by more than any stated margin, and it's otherwise too close to tell if one is within that margin. Signs are counted likewise. A percentage is null where the mean size is within the margin. Agreement between methods doesn't show that they're right.", "quantities": [{"quantity": "the polar phase's static permittivity normal to the film", "methods_and_checks": ["DFT, for one domain at 0 K, from structures that the learned potential PET-MAD proposed. Each functional has its own relaxations. Against measurements, the static permittivity of stress-free cells in r²SCAN+rVV10 had errors of −31 to +145% (8 values) in HfO2 and its alloys and −11 to +27% (6 values) in ZrO2 and its alloys."], "members": [{"member": "Hf0.5Zr0.5O2", "r²SCAN+rVV10": 27.9, "r²SCAN": 30.0, "PBEsol": 30.2, "LDA": 28.3}, {"member": "HfO2", "r²SCAN+rVV10": 24.3, "r²SCAN": 26.6, "PBEsol": 26.3, "LDA": 24.5}, {"member": "ZrO2", "note": "In r²SCAN+rVV10, r²SCAN and PBEsol the polar cell lies 26 to 31% of the way from the pure phase to the tetragonal phase, so its piezoelectric constants can be far from an undistorted one's.", "r²SCAN+rVV10": 35.7, "r²SCAN": 41.0, "PBEsol": 39.2, "LDA": 40.4}], "agreement": {"margin": 0.4, "all methods": {"on_each_member's_sign": {"agree": 3, "disagree": 0}, "on_each_pair's_order": {"agree": 3, "disagree": 0}}, "r²SCAN against r²SCAN+rVV10": {"on_each_member's_sign": {"agree": 3, "disagree": 0}, "on_each_pair's_order": {"agree": 3, "disagree": 0}, "mean_difference": 3.23, "mean_absolute_difference_as_percent_of_the_mean_size": 11.0, "mean_absolute_difference_in_changes_between_members_as_percent_of_their_mean_size": 28.1}, "PBEsol against r²SCAN+rVV10": {"on_each_member's_sign": {"agree": 3, "disagree": 0}, "on_each_pair's_order": {"agree": 3, "disagree": 0}, "mean_difference": 2.6, "mean_absolute_difference_as_percent_of_the_mean_size": 8.9, "mean_absolute_difference_in_changes_between_members_as_percent_of_their_mean_size": 13.2}, "LDA against r²SCAN+rVV10": {"on_each_member's_sign": {"agree": 3, "disagree": 0}, "on_each_pair's_order": {"agree": 3, "disagree": 0}, "mean_difference": 1.77, "mean_absolute_difference_as_percent_of_the_mean_size": 6.0, "mean_absolute_difference_in_changes_between_members_as_percent_of_their_mean_size": 39.5}}}, {"quantity": "the polar phase's e33, in C/m²", "methods_and_checks": ["DFT, for one domain at 0 K, from structures that the learned potential PET-MAD proposed. Each functional has its own relaxations. Signs are for an axis along the polarisation, as counted from the fluorite structure. This quantity wasn't checked against measurements in HfO2 or ZrO2."], "members": [{"member": "Hf0.5Zr0.5O2", "r²SCAN+rVV10": -1.74, "r²SCAN": -2.3, "PBEsol": -1.83, "LDA": -1.51}, {"member": "HfO2", "r²SCAN+rVV10": -1.87, "r²SCAN": -3.15, "PBEsol": -1.95, "LDA": -1.46}, {"member": "ZrO2", "note": "In r²SCAN+rVV10, r²SCAN and PBEsol the polar cell lies 26 to 31% of the way from the pure phase to the tetragonal phase, so its piezoelectric constants can be far from an undistorted one's.", "r²SCAN+rVV10": -2.03, "r²SCAN": -2.83, "PBEsol": -2.23, "LDA": -1.98}], "agreement": {"margin": 0.015, "all methods": {"on_each_member's_sign": {"agree": 3, "disagree": 0}, "on_each_pair's_order": {"agree": 1, "disagree": 2}}, "r²SCAN against r²SCAN+rVV10": {"on_each_member's_sign": {"agree": 3, "disagree": 0}, "on_each_pair's_order": {"agree": 2, "disagree": 1}, "mean_difference": -0.88, "mean_absolute_difference_as_percent_of_the_mean_size": 46.8, "mean_absolute_difference_in_changes_between_members_as_percent_of_their_mean_size": 248.3}, "PBEsol against r²SCAN+rVV10": {"on_each_member's_sign": {"agree": 3, "disagree": 0}, "on_each_pair's_order": {"agree": 3, "disagree": 0}, "mean_difference": -0.123, "mean_absolute_difference_as_percent_of_the_mean_size": 6.6, "mean_absolute_difference_in_changes_between_members_as_percent_of_their_mean_size": 41.4}, "LDA against r²SCAN+rVV10": {"on_each_member's_sign": {"agree": 3, "disagree": 0}, "on_each_pair's_order": {"agree": 2, "disagree": 1}, "mean_difference": 0.23, "mean_absolute_difference_as_percent_of_the_mean_size": 12.2, "mean_absolute_difference_in_changes_between_members_as_percent_of_their_mean_size": 124.1}}}, {"quantity": "the polar phase's d33 with its plane clamped, in pm/V", "methods_and_checks": ["DFT, for one domain at 0 K, from structures that the learned potential PET-MAD proposed. Each functional has its own relaxations. Signs are for an axis along the polarisation, as counted from the fluorite structure. This quantity wasn't checked against measurements in HfO2 or ZrO2."], "members": [{"member": "Hf0.5Zr0.5O2", "r²SCAN+rVV10": 2.74, "r²SCAN": 3.12, "PBEsol": 3.45, "LDA": 3.8}, {"member": "HfO2", "r²SCAN+rVV10": 1.66, "r²SCAN": 1.11, "PBEsol": 2.09, "LDA": 2.46}, {"member": "ZrO2", "note": "In r²SCAN+rVV10, r²SCAN and PBEsol the polar cell lies 26 to 31% of the way from the pure phase to the tetragonal phase, so its piezoelectric constants can be far from an undistorted one's.", "r²SCAN+rVV10": 7.48, "r²SCAN": 11.37, "PBEsol": 9.43, "LDA": 14.02}], "agreement": {"margin": 0.05, "all methods": {"on_each_member's_sign": {"agree": 3, "disagree": 0}, "on_each_pair's_order": {"agree": 3, "disagree": 0}}, "r²SCAN against r²SCAN+rVV10": {"on_each_member's_sign": {"agree": 3, "disagree": 0}, "on_each_pair's_order": {"agree": 3, "disagree": 0}, "mean_difference": 1.24, "mean_absolute_difference_as_percent_of_the_mean_size": 40.6, "mean_absolute_difference_in_changes_between_members_as_percent_of_their_mean_size": 76.3}, "PBEsol against r²SCAN+rVV10": {"on_each_member's_sign": {"agree": 3, "disagree": 0}, "on_each_pair's_order": {"agree": 3, "disagree": 0}, "mean_difference": 1.03, "mean_absolute_difference_as_percent_of_the_mean_size": 26.0, "mean_absolute_difference_in_changes_between_members_as_percent_of_their_mean_size": 26.1}, "LDA against r²SCAN+rVV10": {"on_each_member's_sign": {"agree": 3, "disagree": 0}, "on_each_pair's_order": {"agree": 3, "disagree": 0}, "mean_difference": 2.8, "mean_absolute_difference_as_percent_of_the_mean_size": 70.7, "mean_absolute_difference_in_changes_between_members_as_percent_of_their_mean_size": 98.6}}}, {"quantity": "the tetragonal phase's static permittivity normal to the film, with its fourfold axis at about 55° to the film's normal", "methods_and_checks": ["DFT, for one domain at 0 K, from structures that the learned potential PET-MAD proposed. Each functional has its own relaxations. Against measurements, the static permittivity of stress-free cells in r²SCAN+rVV10 had errors of −31 to +145% (8 values) in HfO2 and its alloys and −11 to +27% (6 values) in ZrO2 and its alloys."], "members": [{"member": "Hf0.5Zr0.5O2", "note": "In every method the tetragonal cell has distorted with the cell's own period, and only 15 to 30% of the Hf and Zr that could have eight bonds keep them. That can halve its permittivity.", "r²SCAN+rVV10": 23.4, "r²SCAN": 23.2, "PBEsol": 24.6, "LDA": 23.5}, {"member": "HfO2", "note": "In every method the tetragonal cell has distorted with the cell's own period, and only 23 to 27% of the Hf and Zr that could have eight bonds keep them. That can halve its permittivity.", "r²SCAN+rVV10": 21.5, "r²SCAN": 22.3, "PBEsol": 22.7, "LDA": 21.7}, {"member": "ZrO2", "note": "In every method the tetragonal cell has distorted with the cell's own period, and only 23 to 34% of the Hf and Zr that could have eight bonds keep them. That can halve its permittivity.", "r²SCAN+rVV10": 23.9, "r²SCAN": 24.4, "PBEsol": 25.1, "LDA": 23.8}], "agreement": {"margin": 0.2, "all methods": {"on_each_member's_sign": {"agree": 3, "disagree": 0}, "on_each_pair's_order": {"agree": 3, "disagree": 0}}, "r²SCAN against r²SCAN+rVV10": {"on_each_member's_sign": {"agree": 3, "disagree": 0}, "on_each_pair's_order": {"agree": 3, "disagree": 0}, "mean_difference": 0.367, "mean_absolute_difference_as_percent_of_the_mean_size": 2.2, "mean_absolute_difference_in_changes_between_members_as_percent_of_their_mean_size": 41.7}, "PBEsol against r²SCAN+rVV10": {"on_each_member's_sign": {"agree": 3, "disagree": 0}, "on_each_pair's_order": {"agree": 3, "disagree": 0}, "mean_difference": 1.2, "mean_absolute_difference_as_percent_of_the_mean_size": 5.2, "mean_absolute_difference_in_changes_between_members_as_percent_of_their_mean_size": 0.0}, "LDA against r²SCAN+rVV10": {"on_each_member's_sign": {"agree": 3, "disagree": 0}, "on_each_pair's_order": {"agree": 3, "disagree": 0}, "mean_difference": 0.0667, "mean_absolute_difference_as_percent_of_the_mean_size": 0.6, "mean_absolute_difference_in_changes_between_members_as_percent_of_their_mean_size": 12.5}}}, {"quantity": "the monoclinic phase's static permittivity normal to the film, with its long axis (when stress-free) at about 55° to the film's normal, its twofold axis at about 55° to the film's normal and the normal within its obtuse angle", "methods_and_checks": ["DFT, for one domain at 0 K, from structures that the learned potential PET-MAD proposed. Each functional has its own relaxations. Against measurements, the static permittivity of stress-free cells in r²SCAN+rVV10 had errors of −31 to +145% (8 values) in HfO2 and its alloys and −11 to +27% (6 values) in ZrO2 and its alloys."], "members": [{"member": "Hf0.5Zr0.5O2", "r²SCAN+rVV10": 19.5, "r²SCAN": 19.8, "PBEsol": 20.4, "LDA": 19.3}, {"member": "HfO2", "r²SCAN+rVV10": 18.4, "r²SCAN": 18.7, "PBEsol": 19.3, "LDA": 18.4}, {"member": "ZrO2", "r²SCAN+rVV10": 21.3, "r²SCAN": 21.7, "PBEsol": 22.1, "LDA": 20.8}], "agreement": {"margin": 0.2, "all methods": {"on_each_member's_sign": {"agree": 3, "disagree": 0}, "on_each_pair's_order": {"agree": 3, "disagree": 0}}, "r²SCAN against r²SCAN+rVV10": {"on_each_member's_sign": {"agree": 3, "disagree": 0}, "on_each_pair's_order": {"agree": 3, "disagree": 0}, "mean_difference": 0.333, "mean_absolute_difference_as_percent_of_the_mean_size": 1.7, "mean_absolute_difference_in_changes_between_members_as_percent_of_their_mean_size": 3.4}, "PBEsol against r²SCAN+rVV10": {"on_each_member's_sign": {"agree": 3, "disagree": 0}, "on_each_pair's_order": {"agree": 3, "disagree": 0}, "mean_difference": 0.867, "mean_absolute_difference_as_percent_of_the_mean_size": 4.4, "mean_absolute_difference_in_changes_between_members_as_percent_of_their_mean_size": 3.4}, "LDA against r²SCAN+rVV10": {"on_each_member's_sign": {"agree": 3, "disagree": 0}, "on_each_pair's_order": {"agree": 3, "disagree": 0}, "mean_difference": -0.233, "mean_absolute_difference_as_percent_of_the_mean_size": 1.2, "mean_absolute_difference_in_changes_between_members_as_percent_of_their_mean_size": 17.2}}}]}